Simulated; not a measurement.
{"formula": "K4CaZn3F12", "space_group": "Im-3m", "property": "Bader charges", "method": {"name": "r²SCAN, with Bader's analysis of the density", "program": "our DFT code", "known_error": "In our tests on over 100 crystals, our DFT code's and VASP's mean charges of an element differed by 0.01 e in the median, and by about 0.3 e at most, in perchlorates, where our DFT code's match a calculation with all the electrons."}, "notes": ["A Bader charge is not an oxidation state: in a salt it's usually smaller, and in an alloy it also counts how the atoms share the space.", "Our own script averages the atoms' charges, and gives any maximum of the density on a bond between two like atoms of a non-metal or metalloid to those atoms.", "The remaining notes are on the crystal's structure and ground state.", "The gap of a halide in r²SCAN is typically 25 to 35% too narrow, by our tests."], "values": {"mean_charges_e": {"K": 0.9, "Ca": 1.64, "Zn": 1.51, "F": -0.82}, "mean_basin_volumes_Å3": {"K": 18.6, "Ca": 10.7, "Zn": 8.4, "F": 14.4}}, "structure": {"cell": {"a": 8.274}, "sites": [["K", "8c", 0.25, 0.25, 0.25], ["Ca", "2a", 0, 0, 0], ["Zn", "6b", 0, 0.5, 0.5], ["F", "12d", 0.25, 0, 0.5], ["F", "12e", 0.2629, 0, 0]], "relaxed_in": "r²SCAN", "starting_structure": "a calculated one from the Alexandria database"}, "ground_state": {"method": "r²SCAN", "program": "our DFT code", "energy_above_hull_meV_per_atom": 17, "magnetic_order": "none"}, "run_times": {"this_property": ["Our DFT code, r²SCAN single point with Bader charges (20 atoms, 6×6×6 k-mesh): 19 s on 4 vCPUs (Intel Xeon)."]}}